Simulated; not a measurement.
{"formula": "BaYb2CuO5", "space_group": "Pnma", "property": "relaxed structure and ground state", "method": {"name": "HSEsol", "program": "dft", "in_general": "The crystal is relaxed with density functional theory in a plane-wave PAW code, using HSEsol, a hybrid of PBEsol with a quarter of exact exchange at short range, with spin. DFT starts from a learned potential's guess (PET-MAD or PET-OMat) where that lies near the starting structure, and from the starting structure too where the guess goes far. A few collinear magnetic orders are tried wherever a moment survives, and the relaxation keeps the starting symmetry unless such an order lowers it. All this is at 0 K, for perfectly ordered crystals, without zero-point energy, spin–orbit coupling, a Hubbard U or long-range dispersion forces. Here r²SCAN relaxes each crystal first and searches its magnetic orders. HSEsol then relaxes it again on a coarser k-mesh, and its energy is corrected to the usual mesh by the change that r²SCAN shows between the two. In HSE06, where we tested it, that leaves an error of about 2 meV per atom in an insulator, and up to 20 in a metal. Where both functionals give a crystal no moments and a gap of over 0.15 eV, and r²SCAN shows that the coarser mesh displaces its structure, that is corrected in the same way.", "caveats": ["HSEsol keeps HSE06's screening length, which HSE06's authors chose partly by its agreement with 13 solids' measured band gaps, and this crystal may have been among them."]}, "notes": ["Yb's 4f electrons are in the valence. Functionals often place such levels poorly, and we haven't tested HSEsol on them."], "caution": "Some of these results are doubtful; see the notes after them.", "values": {"volume_Å3_per_atom": 12.86, "density_g_per_cm3": 8.99, "formation_energy_eV_per_atom": -2.757, "band_gap_eV": 3.0, "magnetic_order": "ferrimagnetic", "net_spin_moment_μB_per_formula_unit": 0.0, "largest_atomic_spin_moment_μB": 0.98}, "structure": {"cell": {"a": 11.924, "b": 5.549, "c": 6.999}, "sites": [["Ba", "4c", 0.0961, 0.25, 0.07], ["Yb", "4c", 0.2121, 0.25, 0.6167], ["Yb", "4c", 0.4261, 0.25, 0.897], ["Cu", "4c", 0.3401, 0.25, 0.286], ["O", "4c", 0.3994, 0.25, 0.583], ["O", "8d", 0.0678, 0.5056, 0.6632], ["O", "8d", 0.2279, 0.0031, 0.3581]], "relaxed_in": "HSEsol", "starting_structure": "a measured one from the Crystallography Open Database", "before_relaxation": {"space_group": "Pnma", "cell": {"a": 12.065, "b": 5.615, "c": 7.057}, "sites": [["Ba", "4c", 0.0952, 0.25, 0.0708], ["Yb", "4c", 0.2116, 0.25, 0.6176], ["Yb", "4c", 0.4262, 0.25, 0.8972], ["Cu", "4c", 0.3406, 0.25, 0.2874], ["O", "4c", 0.3989, 0.25, 0.5847], ["O", "8d", 0.0671, 0.5065, 0.6649], ["O", "8d", 0.2279, 0.0025, 0.3594]]}}, "measured": ["Measured at an unlisted temperature: a = 12.065 Å, b = 5.615 Å and c = 7.057 Å (Salinas-Sanchez et al., Journal of Solid State Chemistry, 1992; COD 1006056). The relaxed volume is 3.1% smaller. In the measured cell, the relaxed fractional coordinates put every atom within 0.02 Å of its measured place."], "notes_on_the_results": {"notes": ["Relaxed BaYb₂CuO₅: space group Pnma, 36 atoms in the primitive cell, 12.86 Å³ per atom, 8.99 g/cm³", "Neighbours: Ba has 11 O at 2.58 to 3.20 Å and 2 Cu at 3.21 and 3.28 Å. Yb1 has 7 O (3 at 2.25, 2 at 2.28 and 2 at 2.31 Å). Yb2 has 7 O at 2.22 to 2.33 Å and 1 Cu at 2.91 Å. Cu has 5 O (2 at 1.95, 2 at 1.98 and 1 at 2.20 Å) and 2 Yb at 2.77 and 2.91 Å [CuO₅ square pyramid]. O1 has 1 Cu at 2.20 Å, 2 Yb at 2.22 and 2.25 Å and 3 Ba (1 at 2.58 and 2 at 2.78 Å). O2 and O3 have 1 Cu at 1.95 to 1.98 Å, 3 Yb at 2.25 to 2.33 Å and 2 Ba at 2.90 to 3.20 Å. The shortest Yb–Yb distance is 3.22 Å, Ba–Yb 3.46 Å and Ba–Ba 3.73 Å.", "Formation energy: −2.757 eV per atom, from bcc Ba (space group Im-3m), fcc Yb (space group Fm-3m), fcc Cu (space group Fm-3m) and O₂ molecules.", "Magnetism: undecided, since the lowest states are too close to rank with confidence. One has a net moment of 1.0 μB per formula unit, and the results here are for another, which is ferrimagnetic, with no net moment. That doubt is from r²SCAN's search. Yb spins are opposed in half of the Yb1–Yb2 pairs at 3.22 Å and in half at 3.41 Å. The moments within atomic spheres, whose radii are about 0.4 of each atom's shortest bond and so grow with it, are Yb1 ±0.98, Yb2 0.97, Cu −0.70, O2 −0.07, O3 −0.08 μB. This order is the lowest that a search in r²SCAN found from 52 collinear starts. HSEsol didn't give both parallel and opposed spins in states that can be compared, so no energy between orders is given. Another order with opposed spins, which has a net moment, lies within 1 meV per Yb or Cu atom of this one, which is too little to rank them.", "HSEsol began from r²SCAN's result, and ran on a coarser k-mesh. r²SCAN doesn't end in one state on that mesh and on the usual one, so it can't correct the energy for that mesh, which may leave it off by a few meV per atom.", "r²SCAN had relaxed the crystal to 13.24 Å³ per atom.", "Band gap (HSEsol): 3.00 eV on the run's own k-mesh. The search for edges between its points didn't find this state of the orbitals again, so the gap may be smaller."], "on_the_method": {"caveats": ["The search for edges between its points didn't find this state of the orbitals again, so the gap may be smaller."]}}, "run_times": {"this_calculation": ["The learned potential PET-MAD, first guess at the structure, which DFT may not use (36 atoms): 11 s on 4 vCPUs (Intel Xeon).", "r²SCAN single point, 54 runs (spin-polarised): from 60 s (36 atoms, 24 k-points, light settings) to 38 min (36 atoms, 80 k-points) on 16 vCPUs, summing to 7.1 h.", "r²SCAN single point, 2 runs (36 atoms): 88 s (24 k-points, light settings) and 3.6 min (16 k-points, spin-polarised) on 4 vCPUs.", "r²SCAN single point, 8 runs (spin-polarised): from 8.6 min (72 atoms, 12 k-points, light settings) to 45 min (36 atoms, 180 k-points) on 32 vCPUs, summing to 2.3 h.", "r²SCAN relaxation, with its SCF unconverged (36 atoms, 105 k-points, spin-polarised): 5.6 min on 16 vCPUs (AMD EPYC).", "r²SCAN relaxation (36 atoms, 105 k-points, spin-polarised, 9 steps): 52 min on 32 vCPUs (Intel Xeon).", "r²SCAN single point, with its SCF unconverged, 9 runs (spin-polarised): from 4.3 min (72 atoms, 12 k-points, light settings) to 20 min (36 atoms, 80 k-points) on 16 vCPUs, summing to 86 min.", "HSEsol single point, 4 runs (36 atoms, 16 k-points, spin-polarised): 14 to 46 min each on 32 vCPUs (AMD EPYC), summing to 1.9 h.", "PBEsol+U single point, 3 runs (36 atoms, 8 k-points, spin-polarised): 2.9 to 4.2 min each on 4 vCPUs (Intel Xeon), summing to 11 min.", "PBEsol+U single point (36 atoms, 8 k-points, spin-polarised): 6.6 min on 16 vCPUs (Intel Xeon).", "PBEsol+U search for the lowest filling of the orbitals, 2 runs (36 atoms, 8 k-points, spin-polarised, light settings): 2.2 to 6.5 min each on 4 vCPUs (Intel Xeon).", "HSEsol relaxation, with its SCF unconverged (36 atoms, 16 k-points, spin-polarised): 2.9 min on 32 vCPUs (AMD EPYC).", "HSEsol relaxation, 2 runs (36 atoms, 16 k-points, spin-polarised, 8 steps): 53 min to 1.9 h each on 32 vCPUs (AMD EPYC).", "r²SCAN single point with band energies, 3 runs (36 atoms, 180 k-points, spin-polarised): from 9.2 min (bands at 23 k-points) to 12 min (bands at 14 k-points) on 16 vCPUs (AMD EPYC), summing to 31 min.", "HSEsol single point with band energies, with its SCF unconverged (36 atoms, 18 k-points, bands at 2 k-points, spin-polarised): 3.1 min on 32 vCPUs (AMD EPYC).", "HSEsol single point with band energies (36 atoms, 18 k-points, bands at 2 k-points, spin-polarised): 20 min on 32 vCPUs (AMD EPYC).", "Together these used 416 vCPU-hours."]}}